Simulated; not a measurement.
{"formula": "Ba6RhPd2Pt", "space_group": "R3", "property": "relaxed structure and formation energy", "method": {"name": "r²SCAN", "program": "our DFT code", "known_error": "On alloys and other crystals with few anions or none in our tests, it missed measured formation enthalpies by 0.05 eV per atom and volumes by 1.5% on average. Its competing phases and elements may have used any of our builds. Put on one zero, their energies agreed within 0.13 meV per atom in nine of ten, but about one magnetic run in fifty ended in another state."}, "notes": ["A learned potential took the relaxation's first steps, and DFT finished it. No distortion of lower symmetry was looked for, except any that an order of spins or orbitals brings, so the crystal may be unstable against one.", "The values with spin–orbit coupling rest on a further run, with no atom moved. All the others leave it out. In our tests on six compounds, our DFT code and VASP differed by 0.01 eV per atom on average in the coupling's effect on the formation energy.", "The hull is built from a list of measured and predicted phases of these elements, in the same method. Most of those were relaxed by a learned potential and then loosely by DFT, which in a few left the potential's cell as it was.", "In our tests the cohesive energies of 22 transition metals missed by 0.4 eV per atom on average, and a compound carries its elements' errors in proportion.", "The states at the Fermi level are averaged over about 0.1 eV.", "A label such as Ba1 counts that element's sites, in the structure's order.", "The formation energy is relative to bcc Ba, fcc Rh, fcc Pd (ferromagnetic in r²SCAN, unlike the real metal; the moments lower that metal by about 10 meV per Pd atom) and fcc Pt.", "Our list of phases has no other structure of this formula, so none was compared."], "structure": {"cell": {"a": 7.848, "c": 21.818}, "sites": [["Ba", "9b", 0.008, 0.3573, 0], ["Ba", "9b", 0.0095, 0.694, 0.8316], ["Rh", "3a", 0, 0, 0.7418], ["Pd", "3a", 0, 0, 0.4261], ["Pd", "3a", 0, 0, 0.9269], ["Pt", "3a", 0, 0, 0.2423]], "relaxed_in": "r²SCAN", "before_relaxation": {"source": "a calculated one from the Alexandria database", "space_group": "R3", "cell": {"a": 7.916, "c": 22.084}, "sites": [["Ba", "9b", 0.0061, 0.3529, 0], ["Ba", "9b", 0.0082, 0.6888, 0.832], ["Rh", "3a", 0, 0, 0.7455], ["Pd", "3a", 0, 0, 0.4235], ["Pd", "3a", 0, 0, 0.9244], ["Pt", "3a", 0, 0, 0.2445]]}}, "values": {"formation_energy_eV_per_atom": -0.456, "energy_above_hull_meV_per_atom": 63, "cohesive_energy_eV_per_atom": 3.61, "band_gap_eV": 0.0, "states_at_fermi_level_per_eV_per_atom": 0.61, "unenhanced_sommerfeld_coefficient_mJ_per_K2_per_mol_of_atoms": 1.43, "density_g_per_cm3": 5.71, "volume_Å3_per_atom": 38.79, "magnetic_order": "none", "formation_energy_with_spin_orbit_eV_per_atom": -0.437, "band_gap_with_spin_orbit_eV": 0.0, "states_at_fermi_level_with_spin_orbit_per_eV_per_atom": 0.61, "dimensions_of_bonding": 3, "is_polar": true, "nearest_neighbours_Å": {"Ba–Rh": 3.06, "Ba–Pt": 3.15, "Ba–Pd": 3.18}, "neighbours": {"Ba1": "1 Rh at 3.06 Å, 1 Pt at 3.19 Å and 2 Pd at 3.20 and 3.21 Å", "Ba2": "1 Rh at 3.13 Å, 1 Pt at 3.15 Å and 2 Pd at 3.18 and 3.21 Å", "Rh": "6 Ba (3 at 3.06 and 3 at 3.13 Å) [octahedron, angles 85 to 94°]", "Pd1": "6 Ba (3 at 3.18 and 3 at 3.21 Å) [octahedron, angles 85 to 98°]", "Pd2": "6 Ba (3 at 3.20 and 3 at 3.21 Å) [octahedron, angles 82 to 97°]", "Pt": "6 Ba (3 at 3.15 and 3 at 3.19 Å) [octahedron, angles 85 to 94°]"}, "lowest_mixture_of_other_formulas": [{"formula": "BaPd", "space_group": "P6_3/mmc", "share_of_atoms": 0.4, "formation_energy_eV_per_atom": -0.589, "structure_is_from": "the Materials Project"}, {"formula": "Ba2Pt", "space_group": "R-3m", "share_of_atoms": 0.3, "formation_energy_eV_per_atom": -0.723, "structure_is_from": "Alexandria"}, {"formula": "Ba3Rh", "space_group": "C2/m", "share_of_atoms": 0.2, "formation_energy_eV_per_atom": -0.224, "structure_is_by_analogy": true}, {"formula": "BaRh", "space_group": "R-3m", "share_of_atoms": 0.1, "formation_energy_eV_per_atom": -0.223, "structure_is_from": "Alexandria"}], "energy_above_that_mixture_meV_per_atom": 63}, "notes_on_the_results": {"notes": ["No lower state came from starting with parallel spins."]}, "run_times": {"relaxation_and_ground_state": ["The learned potential PET-MAD, first guess at the structure, which DFT may not use (10 atoms): 10 s on 4 vCPUs (AMD EPYC).", "Our DFT code, r²SCAN single point, 4 runs (10 atoms): from 18 s (98 k-points, light settings) to 56 s (98 k-points, spin-polarised, light settings) on 4 vCPUs (AMD EPYC), summing to 2.3 min.", "Our DFT code, r²SCAN relaxation, 2 runs (10 atoms): 18 s (100 k-points, 6 steps) and 22 s (245 k-points, 3 steps) on 16 vCPUs (AMD EPYC).", "Our DFT code, r²SCAN single point with band energies (10 atoms, 5×5×5 k-mesh, bands at 112 k-points): 24 s on 16 vCPUs (AMD EPYC).", "Our DFT code, r²SCAN single point with density of states (10 atoms, 4×4×4 k-mesh, 8×8×8 k-mesh for the density of states): 18 s on 16 vCPUs (AMD EPYC).", "Our DFT code, r²SCAN+SOC single point with density of states (10 atoms, 4×4×4 k-mesh, 8×8×8 k-mesh for the density of states): 53 s on 16 vCPUs (AMD EPYC).", "Together these used 46 vCPU-minutes."]}}